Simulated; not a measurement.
{"formula": "Y6SeO12", "space_group": "R-3", "property": "electronic permittivity and Born charges", "method": {"name": "HSE06 perturbation theory, with the ions held, on the structure from r²SCAN", "program": "dft", "known_error": "In our tests of HSE06 on 19 crystals without moments, the electronic permittivity was typically 2% from the measured one, and at worst 35% too low."}, "notes": ["The indices and the reflectance, at normal incidence, hold well below the gap and above the vibrations, and the polarisability is by Clausius and Mossotti's relation. A single permittivity is a mean over directions, and the single index and the reflectance follow from the mean electronic permittivity. The principal indices are listed lowest first, and the birefringence is their spread.", "Tensors have x along a and y in the plane of a and b, and a Born tensor is that of the atom at its site's listed position, with a row for each direction of the field. An element's sites are numbered in the structure's order.", "The structure's stability wasn't tested in HSE06.", "The remaining notes are on the crystal's structure and ground state.", "The gap in r²SCAN is typically 20 to 30% too narrow, by our tests."], "structure": {"cell": {"a": 9.664, "c": 9.29}, "sites": [["Y", "18f", 0.045, 0.2554, 0.6456], ["Se", "3a", 0, 0, 0], ["O", "18f", 0.0337, 0.2266, 0.4033], ["O", "18f", 0.0436, 0.1772, 0.8925]], "relaxed_in": "r²SCAN", "starting_structure": "a guess, made by putting other elements into another crystal's structure, and relaxing or resizing it with learned potentials"}, "values": {"electronic_permittivity": 3.77, "refractive_index": 1.94, "principal_refractive_indices": [1.927, 1.949, 1.949], "birefringence": 0.022, "reflectance_below_the_gap": 0.102, "electronic_polarisability_Å3_per_formula_unit": 28.7, "electronic_permittivity_tensor": [[3.8, 0, 0], [0, 3.8, 0], [0, 0, 3.71]], "born_charges_e": [{"site": "Y", "mean": 3.76, "tensor": [[4.02, 0.21, -0.26], [0.16, 3.52, 0.01], [-0.38, 0.21, 3.75]]}, {"site": "Se", "mean": 5.08, "tensor": [[5.39, -0.05, 0], [0.05, 5.39, 0], [0, 0, 4.44]]}, {"site": "O1", "mean": -2.49, "tensor": [[-2.64, -0.22, -0.1], [-0.21, -2.51, 0.11], [-0.11, 0.04, -2.33]]}, {"site": "O2", "mean": -2.12, "tensor": [[-1.83, 0.27, -0.18], [0.29, -2.36, 0.45], [-0.22, 0.52, -2.16]]}]}, "ground_state": {"method": "r²SCAN", "program": "dft", "energy_above_hull_meV_per_atom": 8, "magnetic_order": "none"}, "run_times": {"this_property": ["HSE06 single point (19 atoms, 3×3×3 k-mesh): 13 s on 16 vCPUs (AMD EPYC).", "HSE06 DFPT permittivity and Born charges with their ground state (19 atoms, 3×3×3 k-mesh, further k-points of its own for the field's response): 48 s on 16 vCPUs (AMD EPYC).", "Together these used 16 vCPU-minutes."]}}